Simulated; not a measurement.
{"formula": "Ba4Au", "space_group": "Pm-3m", "property": "Mössbauer parameters", "of": {"nucleus": "197Au"}, "method": {"name": "r²SCAN", "program": "dft", "known_error": "In our tests on ten salts, and no alloy, its splittings missed the measured ones by 0.4 mm/s on average, and by as much where they were small."}, "notes": ["The parameters are for atoms at rest. They are calculated with harder PAW data than usual. Velocities are for the γ ray of 77.3 keV.", "The line was fitted to shifts from −1.47 to +2.45 mm/s, so one outside that range may be further off.", "The values leave out spin–orbit coupling."], "caution": "The crystal's structure or ground state is in some doubt; see the notes after the results.", "values": {"sites": {"Au": {"isomer_shift_mm_per_s": null, "quadrupole_splitting_mm_per_s": 0}}}, "structure": {"cell": {"a": 6.569}, "sites": [["Ba", "1a", 0, 0, 0], ["Ba", "3c", 0, 0.5, 0.5], ["Au", "1b", 0.5, 0.5, 0.5]], "relaxed_in": "r²SCAN", "starting_structure": "a calculated one from the Alexandria database"}, "ground_state": {"method": "r²SCAN", "program": "dft", "energy_above_hull_meV_per_atom": 13, "magnetic_order": "none"}, "notes_on_the_results": {"notes": ["At Au the isomer shift comes out as +8.84 mm/s.", "By Löwdin's projections, Au's d orbitals hold 9.69 electrons. These counts move charge from anions to cations, so they compare only between sites with like neighbours, and to about 0.03 electron.", "The isomer shift is against a source in Pt, from the density at the nucleus by a straight line that is fitted to the measured shifts of 12 sites. It misses those by nearly a fifth of their range, so the shift isn't given as a value.", "The remaining notes are on the crystal's structure and ground state.", "Another structure of this formula, one from our own calculations in space group I4/mmm, lies 7 meV per atom below the crystal."]}, "run_times": {"this_property": ["r²SCAN single point with electric field gradients, 2 runs (5 atoms, 800 eV cutoff): 38 s (686 k-points) and 55 s (1,458 k-points) on 4 vCPUs (AMD EPYC).", "r²SCAN single point (5 atoms, 500 k-points): 6 s on 4 vCPUs (AMD EPYC).", "Together these used 6.6 vCPU-minutes."]}}